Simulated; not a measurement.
{"material": "amorphous Si₇₂Ge₂₈ oxide", "family": "silicate glasses and oxynitrides", "design": {"base": "Si", "second": "Ge", "second_percent": 28, "third": null, "third_percent": 0, "fourth": null, "fourth_percent": 0, "nitrogen": 0}, "nominal_atomic_percent": {"Ge": 9.33, "O": 66.67, "Si": 24.0}, "method": "One cell of this glass, which learned potentials quenched from the melt and DFT then relaxed. One cell's values scatter about the glass's. Springs kept the hot anions from pairing. So fast a quench leaves more disorder than a real glass has, and the composition may really crystallise or unmix. VASP then calculated the cells in r²SCAN+rVV10 at one k-point, without spin. A cell counts as relaxed if no force is over 0.15 eV/Å. A learned potential proposes how the ions follow a strain or a field, and directions in which it slides are pinned. That can leave one cell's modulus a fifth too high. The moduli are Voigt's averages, an upper bound. Neighbours are counted within 1.32 times the cation's usual distance to its three nearest anions, and their means are over the cations. The mean bond length averages each kind of bond's median. The formation energy is from the elements' crystals and molecules, whose runs had their own cutoff and k-meshes, with no correction. The electrons' responses are plain r²SCAN's. The spectrum is of independent electrons on a finer mesh, with the empty bands raised by HSE06's shift. Tauc's line is fitted where α is 30,000 to 100,000 per cm, and no gap is given where it ends well below the cells' lowest transitions. The index is at 633 nm, from ε∞ in a finite field, with that spectrum's dispersion.", "check_against_measurements": {"summary": "Against measurements on dense films and bulk glasses of oxides and oxynitrides, this method's mean error, and its root-mean-square error in a change, were: density 1% low and 5% (45 cases); Young's modulus 18% low and 21% (29 cases); index 1% high and 3% (34 cases); dielectric constant κ 3% low and 37% (76 cases); Tauc gap 13% low and 23% (31 cases, and 1 with no value). Over amorphous materials of all sorts, they were 1% high and 2% for 50 bond lengths, and 1% high and 13% for 53 coordination numbers. No formation energy or thermal conductivity was compared.", "properties": {"density": {"bar": "met", "least_change_taken_as_resolved": "12%"}, "Young's modulus": {"bar": "missed, with an error in a change of 21% (23% among films), against a bar of 11% and 64% for predicting no change", "least_change_taken_as_resolved": "26%"}, "refractive index": {"bar": "missed, with an error in a change of 4.1% among films, against a bar of 3.5% and 19% for predicting no change", "least_change_taken_as_resolved": "7%"}, "dielectric constant κ": {"bar": "missed, with an error in a change of 37% (45% among films), against a bar of 15% and 90% for predicting no change", "least_change_taken_as_resolved": "57%"}, "Tauc gap": {"bar": "missed, with an error in a change of 23%, against a bar of 9% and 39% for predicting no change", "least_change_taken_as_resolved": "26%"}, "mean bond length": {"bar": "missed, with an error in a change of 2.7% among films, against a bar of 2% and 22% for predicting no change", "least_change_taken_as_resolved": "4%"}, "mean coordination number": {"bar": "missed, with an error in a change of 13% (15% among films), against a bar of 10% and 69% for predicting no change", "least_change_taken_as_resolved": "17%"}}}, "atoms_in_the_cell": {"Ge": 10, "O": 68, "Si": 24}, "density_g_per_cm3": 2.627, "youngs_modulus_gpa": 66.081, "mean_coordination": 4.0, "mean_bond_length_angstrom": 1.66, "formation_energy_ev_per_atom": -2.609, "static_dielectric_constant": 4.087, "refractive_index": 1.498, "tauc_gap_ev": 6.572, "bulk_modulus_gpa": 44.935, "shear_modulus_gpa": 26.329, "electronic_dielectric_constant": 2.216, "hse06_gap_between_levels_at_gamma_ev": 6.462, "failures": [], "structure_from_the_learned_potential": {"cubic_cell_side_angstrom": 11.666, "positions_angstrom": {"Ge": [[4.125, 5.346, 6.227], [4.792, 1.176, 10.048], [3.983, 11.113, 7.589], [0.392, 7.384, 2.227], [7.722, 0.293, 10.956], [2.27, 1.879, 3.279], [3.769, 6.408, 9.145], [9.197, 10.387, 1.612], [1.261, 10.211, 9.055], [0.437, 1.448, 8.159]], "O": [[3.854, 7.083, 0.866], [11.506, 6.803, 8.009], [4.723, 0.835, 8.348], [9.94, 8.927, 7.388], [9.814, 8.649, 10.514], [3.911, 3.792, 7.028], [3.912, 8.406, 3.229], [9.963, 1.681, 1.584], [1.983, 6.725, 2.601], [3.713, 4.742, 9.7], [5.806, 0.208, 5.39], [0.053, 7.744, 0.565], [4.215, 10.928, 3.543], [0.412, 0.057, 9.176], [10.499, 1.469, 4.286], [0.764, 9.436, 10.514], [0.842, 9.259, 7.678], [11.594, 8.048, 5.611], [2.067, 2.142, 8.152], [2.983, 10.405, 8.832], [6.816, 4.388, 3.328], [5.386, 2.802, 10.256], [8.451, 8.805, 1.769], [5.892, 9.529, 1.918], [3.294, 11.643, 6.054], [7.793, 8.645, 8.728], [9.466, 6.135, 4.923], [2.095, 6.898, 9.315], [9.353, 8.669, 4.387], [1.293, 0.727, 4.152], [0.292, 4.999, 9.988], [7.182, 6.931, 3.844], [5.634, 5.45, 5.406], [11.155, 2.667, 8.973], [2.192, 1.451, 1.592], [7.729, 10.218, 6.52], [7.861, 7.637, 6.294], [4.921, 7.21, 10.189], [4.209, 6.583, 7.466], [6.48, 7.195, 0.845], [9.538, 4.105, 3.404], [9.362, 11.235, 3.105], [1.876, 3.586, 3.297], [8.474, 1.852, 10.916], [8.08, 2.014, 3.353], [8.591, 10.921, 9.842], [6.031, 9.4, 4.599], [1.661, 3.181, 5.813], [5.203, 9.955, 7.102], [7.215, 9.193, 11.18], [10.364, 3.535, 11.379], [11.203, 10.607, 5.008], [8.188, 3.581, 1.231], [7.96, 11.41, 0.924], [3.841, 1.732, 4.082], [0.12, 4.965, 4.706], [3.457, 3.4, 0.313], [4.704, 5.972, 3.028], [0.056, 8.851, 3.126], [3.253, 1.018, 10.879], [2.753, 5.472, 5.106], [5.439, 5.061, 11.656], [11.631, 0.986, 6.566], [10.854, 6.198, 2.613], [1.596, 4.805, 7.774], [10.685, 10.242, 0.718], [6.004, 0.15, 10.745], [1.128, 2.631, 11.072]], "Si": [[6.995, 8.71, 1.047], [9.464, 1.198, 3.079], [6.073, 5.716, 3.868], [8.384, 9.313, 10.067], [4.28, 0.335, 4.773], [8.437, 7.37, 4.802], [8.334, 8.867, 7.225], [4.51, 3.994, 10.9], [3.582, 7.023, 2.463], [9.25, 2.64, 0.445], [2.339, 3.453, 7.259], [8.105, 3.571, 2.853], [0.928, 5.878, 8.789], [11.594, 3.454, 10.349], [10.435, 5.336, 3.914], [1.61, 4.366, 4.7], [6.24, 10.369, 5.903], [11.384, 8.212, 7.208], [11.147, 9.017, 11.401], [2.474, 2.118, 0.146], [5.188, 6.655, 0.046], [10.943, 9.085, 4.53], [5.041, 9.558, 3.303], [11.599, 0.521, 5.017]]}}, "structure_relaxed_by_dft": {"cubic_cell_side_angstrom": 11.63, "positions_angstrom": {"Ge": [[4.114, 5.347, 6.211], [4.777, 1.165, 10.01], [3.977, 11.07, 7.56], [0.377, 7.357, 2.221], [7.702, 0.279, 10.92], [2.261, 1.882, 3.265], [3.761, 6.408, 9.126], [9.183, 10.35, 1.616], [1.27, 10.166, 9.029], [0.451, 1.449, 8.154]], "O": [[3.832, 7.064, 0.86], [11.47, 6.783, 7.983], [4.729, 0.829, 8.306], [9.908, 8.895, 7.347], [9.792, 8.606, 10.462], [3.924, 3.783, 7.002], [3.908, 8.374, 3.226], [9.933, 1.673, 1.588], [1.963, 6.698, 2.605], [3.699, 4.735, 9.672], [5.781, 0.226, 5.382], [0.036, 7.697, 0.557], [4.191, 10.907, 3.533], [0.426, 0.052, 9.168], [10.476, 1.474, 4.288], [0.78, 9.389, 10.486], [0.848, 9.237, 7.637], [11.564, 8.006, 5.574], [2.087, 2.136, 8.148], [2.993, 10.354, 8.813], [6.776, 4.362, 3.324], [5.376, 2.791, 10.221], [8.439, 8.765, 1.772], [5.873, 9.516, 1.902], [3.269, 11.618, 6.037], [7.759, 8.606, 8.69], [9.411, 6.112, 4.917], [2.087, 6.898, 9.3], [9.32, 8.649, 4.365], [1.296, 0.718, 4.138], [0.294, 4.994, 9.968], [7.149, 6.919, 3.796], [5.625, 5.464, 5.394], [11.12, 2.671, 8.949], [2.179, 1.431, 1.586], [7.719, 10.211, 6.499], [7.807, 7.627, 6.257], [4.925, 7.206, 10.162], [4.183, 6.592, 7.442], [6.463, 7.171, 0.862], [9.496, 4.081, 3.393], [9.345, 11.192, 3.113], [1.857, 3.589, 3.277], [8.467, 1.834, 10.873], [8.044, 1.988, 3.36], [8.572, 10.877, 9.8], [6.035, 9.392, 4.565], [1.667, 3.167, 5.797], [5.192, 9.91, 7.065], [7.204, 9.159, 11.148], [10.329, 3.542, 11.365], [11.176, 10.573, 5.008], [8.134, 3.549, 1.229], [7.939, 11.368, 0.929], [3.832, 1.755, 4.07], [0.104, 4.946, 4.71], [3.446, 3.378, 0.312], [4.674, 5.934, 3.013], [0.047, 8.838, 3.096], [3.231, 1.003, 10.83], [2.737, 5.474, 5.092], [5.427, 5.046, 11.629], [11.608, 0.984, 6.563], [10.801, 6.178, 2.615], [1.611, 4.8, 7.754], [10.66, 10.214, 0.702], [5.982, 0.136, 10.72], [1.115, 2.617, 11.036]], "Si": [[6.98, 8.685, 1.052], [9.439, 1.19, 3.087], [6.048, 5.7, 3.847], [8.362, 9.269, 10.024], [4.258, 0.352, 4.761], [8.394, 7.354, 4.771], [8.301, 8.846, 7.192], [4.5, 3.98, 10.868], [3.561, 6.996, 2.458], [9.218, 2.629, 0.446], [2.352, 3.443, 7.243], [8.062, 3.543, 2.852], [0.931, 5.868, 8.768], [11.551, 3.455, 10.328], [10.385, 5.312, 3.915], [1.598, 4.36, 4.689], [6.231, 10.351, 5.876], [11.354, 8.184, 7.171], [11.116, 8.978, 11.358], [2.459, 2.1, 0.139], [5.176, 6.639, 0.052], [10.909, 9.062, 4.509], [5.023, 9.541, 3.286], [11.574, 0.52, 5.016]]}}, "run_times": ["melt and quench on the learned potential PET-MAD-S 1.6 (with VASP's single points, to correct its pressure), 6 runs (99 to 102 atoms): 7,422 to 16,449 s each on 4 vCPUs (AMD EPYC, Intel Xeon).", "r²SCAN+rVV10 relaxation in VASP, 6 runs (99 to 102 atoms): 571 to 1,143 s each on 16 vCPUs (AMD EPYC, Intel Xeon).", "r²SCAN response to a field in VASP, 4 runs (99 to 102 atoms): 835 to 2,663 s each on 16 vCPUs (AMD EPYC, Intel Xeon).", "r²SCAN response to a field in VASP (again, by damped steps, as the Born charges had missed their sum rule), 2 runs (99 atoms): 1,159 to 2,741 s each on 16 vCPUs (Intel Xeon).", "r²SCAN+rVV10 force constants in VASP, 4 runs (99 to 102 atoms): 839 to 1,893 s each on 16 vCPUs (AMD EPYC, Intel Xeon).", "r²SCAN+rVV10 elastic constants in VASP, 6 runs (99 to 102 atoms): 1,676 to 4,188 s each on 16 vCPUs (AMD EPYC, Intel Xeon).", "HSE06 levels in VASP, 4 runs (99 to 102 atoms): 164 to 266 s each on 16 vCPUs (AMD EPYC).", "r²SCAN optical spectrum in VASP, 4 runs (99 to 102 atoms): 563 to 1,052 s each on 16 vCPUs (AMD EPYC)."]}